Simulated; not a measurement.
{"material": "amorphous SiO₂/largely crystalline HfO₂ with an oxide layer of 50% Ba and 50% Mg", "family": "dipole layers between amorphous silica and largely crystalline hafnia", "design": {"dopant": "Ba", "codopant": "Mg", "share": 50}, "added_cations_1e14_per_cm2": {"Ba": 3.63, "Mg": 3.63}, "method": "Learned potentials made this structure. NEP89 quenched the two films, and PET-MAD relaxed them, and then, with every mass set to 25 u, melted the middle of the stack at 5000 K, held it at 3200 K for 4.5 ps, cooled it to 1400 K in 9 ps and then to 100 K, and relaxed it. r²SCAN at 500 eV (PAW, Γ point, dipole correction) then relaxed it for up to 12 steps, towards 0.12 eV/Å. Atoms tagged 0 stayed where the potentials put them, and those tagged 2 moved as one body. The undoped stacks' and crystalline oxides' values were calculated beforehand in the DFT code, with the same PAW files. A threshold shift is the vacuum step of a blank, which is the same stack with a layer of HfO₂, less this stack's.", "check_against_measurements": "This method missed its check: for six elements, differences between mean shifts were 0.32 V off, where 0.25 was allowed and predicting no change gives 0.44. That supports a large change's direction, and not its size. The other quantities are unchecked. No measured shift was compared for Ba.", "limits": "There is no silicon channel, gate metal or fixed charge, and the layer was put at the interface by hand. The potentials have no explicit long-range electrostatics. PET-MAD's energies favour large dipoles more than r²SCAN's do, so it probably exaggerates differences between layers. The slab's free faces can set its gap. The melt's height is fixed by an assumed volume for each oxide, which the added thickness mostly repeats.", "note": "This is one small glass. Its step scatters from glass to glass by 0.6 to 1.2 V, depending on the layer, so only the mean of many is a prediction. A state's shares are as the DFT code divides it among the atoms, and another division would give other shares.", "zero_of_the_shifts": "The blank only adds HfO₂ to HfO₂, which should shift nothing, yet its vacuum step lies 0.26 ± 0.05 V from that of the stack with no layer, for an unknown cause. So the zero of these shifts is unsure by about that much, and those from the blank were mostly more negative than the measured ones.", "threshold_shift_of_all_cells_V": {"mean": -0.983, "standard_error": 0.074, "cells": 128, "mean_from_the_stack_with_no_layer": -0.718}, "r2SCAN": {"vacuum_step_hafnia_less_silica_eV": 1.152, "slab_gap_eV": 2.884, "highest_filled_state_shares": {"Si": 0.02, "O": 0.95, "Hf": 0.02, "Mg": 0.01, "Ba": 0.01}, "lowest_empty_state_shares": {"Si": 0.24, "O": 0.67, "Hf": 0.0, "Mg": 0.08, "Ba": 0.0}, "threshold_shift_V": -2.544, "largest_force_left_eV_per_angstrom": 0.119, "dopants": {"Ba": {"effective_coordination_number": 5.24, "oxygen_bond_angstrom": 2.7, "share_of_its_oxygens_on_Si": 0.45, "share_of_its_oxygens_on_Hf": 0.68}, "Mg": {"effective_coordination_number": 4.06, "oxygen_bond_angstrom": 1.973, "share_of_its_oxygens_on_Si": 0.59, "share_of_its_oxygens_on_Hf": 0.53}}, "Si_O_Si_bridges": 42, "oxygens_on_one_Si": 12, "O_O_bonds": 0}, "structure_from_the_learned_potentials": {"cell_angstrom": [10.5, 10.5, 29.0], "elements": "Si O O O O O O O O O Si Si O Si O O O O O Si O O Si Si Si O O Si O O O O O Si Si Si Si O O O Si O Si O O Si O Si O O O O O O O Si Si O O Si O Si Si O O Si O O O O O Si Hf Hf O Hf Hf O O O Hf O Hf O O O O O O O O O O O Hf Hf O O O O O O O O O O O Hf O O O Hf O Hf Hf O Hf O O Hf O Hf Hf O O Hf O O Hf O O Hf Hf O Hf O O O Hf O Hf O O Hf Mg Ba Mg Mg Ba O O Ba O O Mg O O Ba O O", "tags": "0100100000001111101000011001101000111101010101101010101100100110000111101112121222122222222111221122211212211212121112121222111221112121111212211111111111111111", "positions_angstrom": [[1.001, 0.464, 6.324], [0.823, 9.459, 10.086], [0.733, 9.462, 5.697], [10.414, 1.648, 5.982], [1.61, 0.937, 14.636], [9.079, 9.995, 8.661], [3.467, 5.588, 7.536], [7.79, 6.24, 5.336], [2.524, 7.428, 5.711], [0.857, 7.606, 7.649], [3.625, 1.691, 6.788], [9.263, 5.832, 5.919], [7.974, 6.214, 14.598], [2.392, 1.933, 15.638], [6.448, 10.262, 12.638], [8.895, 6.064, 11.984], [6.539, 5.153, 12.641], [1.061, 4.887, 7.885], [4.437, 6.169, 13.935], [0.24, 6.236, 8.279], [2.949, 3.075, 7.274], [9.174, 3.035, 8.015], [0.988, 7.881, 6.046], [7.654, 6.256, 13.046], [2.769, 5.712, 10.975], [4.939, 6.402, 5.388], [7.831, 2.153, 5.958], [9.292, 2.275, 11.145], [10.448, 6.182, 9.868], [4.55, 7.909, 7.468], [4.849, 0.763, 10.715], [6.599, 3.22, 8.015], [0.977, 0.293, 7.93], [2.572, 4.368, 8.148], [4.354, 7.792, 10.584], [10.491, 0.041, 9.271], [9.353, 5.226, 10.697], [7.645, 9.186, 10.576], [10.41, 6.859, 5.326], [8.822, 9.556, 13.154], [3.802, 6.824, 6.503], [2.817, 7.213, 10.097], [9.294, 2.764, 6.392], [8.122, 4.856, 9.665], [5.089, 1.95, 6.12], [7.605, 9.138, 12.21], [2.726, 4.529, 9.796], [7.906, 3.385, 8.993], [10.325, 1.31, 10.268], [3.947, 0.714, 8.021], [3.204, 0.748, 16.523], [9.305, 6.053, 7.543], [7.927, 2.344, 10.227], [6.349, 5.993, 7.498], [9.973, 3.776, 11.109], [4.877, 10.384, 12.108], [7.565, 9.588, 8.992], [6.233, 4.165, 5.561], [1.96, 5.836, 12.329], [6.339, 5.727, 5.891], [6.504, 0.295, 8.766], [4.898, 0.157, 9.218], [4.919, 5.24, 12.711], [2.498, 0.951, 5.876], [7.126, 8.416, 7.973], [6.422, 2.822, 6.428], [9.533, 4.225, 5.666], [4.245, 3.851, 12.452], [5.675, 7.285, 9.771], [4.364, 6.146, 11.368], [4.107, 9.223, 9.488], [5.906, 7.376, 8.203], [1.709, 3.169, 19.548], [8.958, 3.137, 19.383], [9.247, 3.924, 17.592], [8.798, 7.04, 23.245], [5.477, 8.046, 19.612], [1.794, 8.294, 21.661], [3.593, 9.503, 20.069], [1.797, 0.319, 21.856], [3.546, 9.706, 22.145], [5.296, 8.294, 21.663], [7.811, 1.001, 14.218], [0.05, 5.89, 23.669], [3.546, 3.083, 23.616], [8.797, 5.567, 21.859], [0.047, 8.33, 23.618], [5.295, 3.043, 21.659], [7.043, 3.082, 23.615], [7.046, 8.332, 23.62], [3.548, 0.643, 23.669], [2.213, 9.254, 17.872], [3.603, 4.268, 20.028], [1.972, 8.3, 14.639], [3.547, 4.455, 22.144], [0.047, 9.704, 22.147], [10.43, 10.18, 16.43], [8.325, 1.406, 18.269], [0.047, 3.081, 23.614], [7.046, 0.642, 23.674], [1.797, 3.044, 21.66], [8.359, 8.825, 17.824], [0.217, 1.939, 18.996], [3.547, 5.892, 23.672], [7.078, 6.929, 19.478], [8.796, 8.294, 21.663], [5.299, 0.318, 21.855], [10.01, 1.447, 17.002], [3.442, 6.446, 16.286], [5.296, 5.569, 21.856], [1.858, 4.604, 18.121], [7.046, 9.705, 22.149], [1.184, 2.573, 16.568], [1.798, 7.039, 23.243], [5.19, 3.004, 19.458], [6.382, 2.256, 14.194], [7.075, 10.376, 17.847], [8.796, 0.318, 21.86], [3.685, 7.021, 19.232], [5.297, 1.79, 23.243], [0.762, 5.696, 15.375], [8.796, 1.79, 23.244], [5.296, 7.04, 23.245], [7.045, 5.893, 23.669], [3.244, 1.835, 19.304], [3.76, 0.131, 18.378], [7.058, 10.329, 15.805], [0.047, 0.642, 23.67], [1.798, 1.791, 23.243], [0.056, 7.152, 18.835], [0.027, 9.376, 20.068], [1.613, 8.27, 19.462], [7.045, 4.456, 22.144], [8.883, 2.051, 15.466], [0.048, 4.455, 22.144], [7.01, 9.528, 19.976], [7.052, 3.741, 19.904], [0.008, 4.259, 20.11], [8.845, 8.026, 19.533], [1.799, 5.569, 21.853], [2.359, 6.365, 14.519], [3.543, 8.333, 23.615], [8.796, 3.044, 21.661], [3.601, 5.476, 17.979], [0.473, 4.432, 16.768], [0.915, 10.226, 12.709], [1.789, 9.829, 15.976], [4.482, 2.414, 13.695], [5.094, 8.516, 15.14], [4.0, 0.529, 13.226], [9.046, 1.678, 12.581], [9.66, 7.779, 15.845], [5.14, 4.208, 17.854], [4.457, 8.778, 11.888], [2.206, 8.751, 9.018], [3.379, 3.059, 15.136], [5.283, 9.163, 17.862], [7.082, 4.04, 15.964], [6.984, 7.716, 12.675], [5.58, 1.231, 18.497]]}, "structure_after_r2SCAN": {"cell_angstrom": [10.5, 10.5, 29.0], "elements": "Si O O O O O O O O O Si Si O Si O O O O O Si O O Si Si Si O O Si O O O O O Si Si Si Si O O O Si O Si O O Si O Si O O O O O O O Si Si O O Si O Si Si O O Si O O O O O Si Hf Hf O Hf Hf O O O Hf O Hf O O O O O O O O O O O Hf Hf O O O O O O O O O O O Hf O O O Hf O Hf Hf O Hf O O Hf O Hf Hf O O Hf O O Hf O O Hf Hf O Hf O O O Hf O Hf O O Hf Mg Ba Mg Mg Ba O O Ba O O Mg O O Ba O O", "tags": "0100100000001111101000011001101000111101010101101010101100100110000111101112121222122222222111221122211212211212121112121222111221112121111212211111111111111111", "positions_angstrom": [[1.001, 0.464, 6.324], [0.8, 9.408, 10.052], [0.733, 9.462, 5.697], [10.414, 1.648, 5.982], [1.596, 0.836, 14.418], [9.079, 9.995, 8.661], [3.467, 5.588, 7.536], [7.79, 6.24, 5.336], [2.524, 7.428, 5.711], [0.857, 7.606, 7.649], [3.625, 1.691, 6.788], [9.263, 5.832, 5.919], [7.864, 6.148, 14.541], [2.317, 1.836, 15.454], [6.419, 10.166, 12.574], [8.913, 6.048, 11.985], [6.569, 5.028, 12.502], [1.061, 4.887, 7.885], [4.464, 5.96, 13.874], [0.24, 6.236, 8.279], [2.949, 3.075, 7.274], [9.174, 3.035, 8.015], [0.988, 7.881, 6.046], [7.607, 6.176, 12.983], [2.788, 5.636, 10.953], [4.939, 6.402, 5.388], [7.831, 2.153, 5.958], [9.298, 2.224, 11.12], [10.448, 6.159, 9.865], [4.55, 7.909, 7.468], [4.818, 0.718, 10.715], [6.599, 3.22, 8.015], [0.977, 0.293, 7.93], [2.572, 4.368, 8.148], [4.354, 7.727, 10.577], [10.495, 0.026, 9.261], [9.362, 5.196, 10.702], [7.641, 9.122, 10.543], [10.41, 6.859, 5.326], [8.766, 9.396, 13.117], [3.802, 6.824, 6.503], [2.82, 7.153, 10.076], [9.294, 2.764, 6.392], [8.125, 4.851, 9.666], [5.089, 1.95, 6.12], [7.551, 9.027, 12.168], [2.74, 4.472, 9.774], [7.906, 3.385, 8.993], [10.353, 1.315, 10.216], [3.947, 0.714, 8.021], [3.13, 0.677, 16.364], [9.305, 6.053, 7.543], [7.934, 2.319, 10.199], [6.349, 5.993, 7.498], [9.954, 3.74, 11.118], [4.844, 10.316, 12.094], [7.565, 9.588, 8.992], [6.233, 4.165, 5.561], [1.946, 5.727, 12.276], [6.339, 5.727, 5.891], [6.504, 0.295, 8.766], [4.892, 0.135, 9.216], [4.949, 5.098, 12.616], [2.498, 0.951, 5.876], [7.126, 8.416, 7.973], [6.422, 2.822, 6.428], [9.533, 4.225, 5.666], [4.254, 3.739, 12.266], [5.683, 7.256, 9.764], [4.372, 6.086, 11.328], [4.114, 9.188, 9.47], [5.906, 7.376, 8.203], [1.641, 2.988, 19.372], [8.89, 2.966, 19.222], [9.166, 3.794, 17.448], [8.735, 6.852, 23.058], [5.394, 7.886, 19.435], [1.732, 8.106, 21.473], [3.534, 9.343, 19.872], [1.735, 0.132, 21.668], [3.484, 9.518, 21.957], [5.234, 8.106, 21.475], [7.739, 0.907, 14.136], [-0.013, 5.702, 23.481], [3.484, 2.895, 23.428], [8.734, 5.38, 21.672], [-0.016, 8.142, 23.43], [5.233, 2.856, 21.472], [6.98, 2.894, 23.427], [6.984, 8.145, 23.433], [3.486, 0.455, 23.482], [2.148, 9.119, 17.679], [3.536, 4.105, 19.836], [1.991, 8.151, 14.492], [3.484, 4.267, 21.957], [-0.016, 9.517, 21.96], [10.389, 10.064, 16.15], [8.267, 1.246, 18.097], [-0.015, 2.894, 23.426], [6.983, 0.455, 23.486], [1.735, 2.857, 21.472], [8.328, 8.688, 17.644], [0.161, 1.762, 18.795], [3.485, 5.704, 23.484], [6.998, 6.781, 19.255], [8.733, 8.107, 21.475], [5.236, 0.131, 21.668], [9.953, 1.292, 16.837], [3.405, 6.311, 16.192], [5.233, 5.381, 21.668], [1.793, 4.416, 17.936], [6.984, 9.517, 21.962], [1.074, 2.439, 16.355], [1.736, 6.852, 23.055], [5.126, 2.833, 19.294], [6.335, 2.186, 14.067], [7.014, 10.222, 17.721], [8.733, 0.13, 21.672], [3.603, 6.862, 19.08], [5.235, 1.602, 23.055], [0.717, 5.566, 15.228], [8.734, 1.603, 23.057], [5.234, 6.852, 23.058], [6.983, 5.706, 23.482], [3.186, 1.661, 19.154], [3.7, -0.011, 18.201], [6.994, 10.217, 15.662], [-0.015, 0.455, 23.482], [1.735, 1.604, 23.055], [0.004, 7.005, 18.612], [-0.036, 9.204, 19.871], [1.557, 8.116, 19.273], [6.983, 4.268, 21.957], [8.806, 1.971, 15.347], [-0.015, 4.268, 21.956], [6.948, 9.365, 19.783], [6.985, 3.568, 19.723], [-0.048, 4.074, 19.922], [8.787, 7.856, 19.347], [1.737, 5.382, 21.665], [2.355, 6.206, 14.455], [3.48, 8.146, 23.427], [8.733, 2.856, 21.473], [3.528, 5.287, 17.87], [0.384, 4.293, 16.614], [0.819, 9.97, 12.679], [1.774, 9.717, 15.804], [4.439, 2.346, 13.595], [5.064, 8.359, 15.056], [3.994, 0.444, 13.228], [9.028, 1.534, 12.503], [9.656, 7.645, 15.739], [5.071, 4.038, 17.689], [4.416, 8.716, 11.868], [2.219, 8.718, 9.051], [3.267, 3.007, 14.966], [5.222, 9.008, 17.678], [7.032, 3.938, 15.902], [6.897, 7.603, 12.562], [5.52, 1.077, 18.323]]}, "run_times": ["melt and quench of 2 cells with the learned potential PET-MAD, 64 runs (160 atoms): 2,010 to 4,848 s each on 4 vCPUs (AMD EPYC, Intel Xeon).", "r²SCAN relaxation, 128 runs (160 atoms): 110 to 1,041 s each on 16 vCPUs (AMD EPYC, Intel Xeon).", "HSE06 single point, 4 runs (160 atoms): 398 to 559 s each on 16 vCPUs (AMD EPYC)."]}